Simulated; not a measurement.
{"formula": "FeAlIrO6", "space_group": "P-31c", "property": "a calculation that gave no result", "of": {"calculation": "magnetocrystalline anisotropy", "settings": {"functional": "r2SCAN", "self-consistent": false}}, "method": {"name": "magnetocrystalline anisotropy, for the crystal as relaxed in r²SCAN+U (U = 2.5 eV on Fe)", "program": "dft"}, "notes": ["The remaining notes are on the crystal's structure and ground state.", "A non-collinear magnetic order, of which none was calculated, may be lower.", "The ground state's two gaps alone don't show whether spin–orbit coupling has inverted the bands.", "The magnetic orders were compared without spin–orbit coupling, which is strong on Ir, and can change which is lowest.", "r²SCAN+U can choose the wrong magnetic order, or give one to a crystal that really has none."], "caution": "The crystal's structure or ground state is in some doubt; see the notes after the results.", "structure": {"cell": {"a": 4.893, "c": 8.657}, "sites": [["Fe", "2b", 0, 0, 0], ["Al", "2c", "1/3", "2/3", 0.25], ["Ir", "2d", "2/3", "1/3", 0.25], ["O", "12i", 0.006, 0.3486, 0.131]], "relaxed_in": "r²SCAN+U (U = 2.5 eV on Fe)", "starting_structure": "a calculated one from the Alexandria database"}, "ground_state": {"method": "r²SCAN+U", "program": "dft", "energy_above_hull_meV_per_atom": 78, "magnetic_order": "ferrimagnetic", "kind_of_order_is_decided_in_this_method": false}, "notes_on_the_results": {"notes": ["The anisotropy is not settled, since the spins' response to spin–orbit coupling comes out unstable. An unstable response may be the method's fault, or the calculated collinear order may be no minimum.", "The remaining notes are on the crystal's structure and ground state.", "The magnetic order is undecided, since the lowest states are too close to rank with confidence.", "The gap depends on the order: in r²SCAN+U and on the same k-points, another state, with opposed spins and no net moment, has a gap of 0.40 eV.", "The crystal comes out as a metal with its U, which suits insulators: a U favours moments, and an order of charges or orbitals that would open a gap can be missed."]}, "run_times": {"this_calculation": ["r²SCAN single point with force-theorem magnetic anisotropy, stopped by an error, 3 runs (18 atoms, 320 k-points, spin-polarised): 31 to 53 s each on 16 vCPUs (AMD EPYC), summing to 2.1 min."]}}